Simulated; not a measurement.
{"formula": "Na3Sr2RuO6", "space_group": "C2/m", "property": "Mössbauer parameters", "of": {"nucleus": "99Ru"}, "method": {"name": "r²SCAN", "program": "dft", "known_error": "In our tests its isomer shifts missed 11 measured ones by 0.06 mm/s on average, of a range of 1.9."}, "notes": ["The parameters are for atoms at rest. Velocities are for the γ ray of 89.4 keV. The coupling is eQVzz, for the excited level's tabulated quadrupole moment Q of +231 mb (Stone, IAEA, INDC(NDS)-0833, 2021).", "The hyperfine field rests on the calculated magnetic order, leaves out its orbital and dipolar parts, which can be as large, and isn't given as a value. In our tests on two oxides, with parallel spins, it was 0.9 and 2.9 times the measured one.", "The isomer shift is against Ru metal, from the density at the nucleus by a straight line that is fitted to the measured shifts of 11 sites. Four of those are complex ions, which we calculated in salts of our own choice. We haven't compared this nucleus's calculated couplings with measured ones.", "The gradients are those of the magnetic state, whose order, uneven filling of the orbitals or slight distortion can give a site a gradient or an asymmetry that the structure's symmetry forbids.", "The gradient at Ru depends on how its open d shell is filled, which spin–orbit coupling, left out here, can change. In our tests on four salts of Fe with nearly degenerate d orbitals, the splittings were mostly 1.6 to 3 times too large.", "The remaining notes are on the crystal's structure and ground state.", "r²SCAN can choose the wrong magnetic order, or give one to a crystal that really has none."], "caution": "The crystal's structure or ground state is in some doubt; see the notes after the results.", "values": {"sites": {"Ru": {"isomer_shift_mm_per_s": -0.03, "quadrupole_coupling_mm_per_s": -0.11, "Vzz_1e21_V_per_m2": -1.44, "asymmetry": 0.65, "Vzz_axis": "at 13° to its shortest bond (to O)", "contact_hyperfine_field_T": null}}}, "structure": {"cell": {"a": 5.914, "b": 10.413, "c": 5.783, "beta": 109.42}, "sites": [["Na", "2a", 0, 0, 0], ["Na", "4g", 0, 0.3568, 0], ["Sr", "4h", 0, 0.1687, 0.5], ["Ru", "2d", 0, 0.5, 0.5], ["O", "4i", 0.2867, 0, 0.7038], ["O", "8j", 0.2055, 0.3642, 0.7167]], "relaxed_in": "r²SCAN", "starting_structure": "a calculated one, made by putting other elements into a structure from the Materials Project or the Crystallography Open Database and relaxing it with the learned potential PET-OMat"}, "ground_state": {"method": "r²SCAN", "program": "dft", "energy_above_hull_meV_per_atom": 37, "magnetic_order": "antiferromagnetic"}, "notes_on_the_results": {"notes": ["At Ru the calculation gives a contact hyperfine field of size 49.9 T.", "By Löwdin's projections, Ru's d orbitals hold 5.97 electrons, and dxy + dx²−y² − (dxz + dyz)/2 − dz² is 0.00, with z along the axis of Vzz. These counts move charge from anions to cations, so they compare only between sites with like neighbours, and to about 0.03 electron. A positive imbalance makes Vzz more positive, but uneven p orbitals, which aren't counted, often outweigh it.", "The remaining notes are on the crystal's structure and ground state.", "Without a U, the gap in r²SCAN of a compound with moments on an open d shell can be several times too narrow.", "The ground state leaves out spin–orbit coupling, which is strong on Ru, and can change or remove the moments, and with them the order and any gap."]}, "run_times": {"this_property": ["r²SCAN single point with electric field gradients (24 atoms, 147 k-points, spin-polarised): 43 s on 16 vCPUs (Intel Xeon).", "r²SCAN single point (24 atoms, 147 k-points, spin-polarised): 62 s on 16 vCPUs (Intel Xeon).", "Together these used 28 vCPU-minutes."]}}